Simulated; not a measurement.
{"formula": "Li2O", "space_group": "Fm-3m", "property": "point defect", "of": {"defect": "V on Li's site"}, "method": {"name": "HSE06 supercell at one k-point, with the atoms held where r²SCAN left them after a search in PBEsol, and corrected for its size", "program": "VASP 6.6.1, with our DFT code for the band gap and the permittivities, and pydefect 0.10.1 for the correction", "known_error": "Twelve levels of V to Ni in five semiconductors, none an oxide or halide, lay 0.2 eV too near the valence band on average and up to 0.75."}, "notes": ["VASP then ran HSE06 on six of the defect's structures and on the perfect cell, with the atoms held. Those are the states that were stable in r²SCAN or might become so, and the hybrid hasn't tested any other charge. The valence-band top is the perfect cell's highest level, moved by r²SCAN's step from its k-point to the true top, and the gap of 6.7 eV is HSE06's by our DFT code.", "Where V has a partly filled d or f shell, its levels are less sure, since its structures and spins are r²SCAN's, and a hybrid too can misplace such a shell.", "Only the nearest neighbours are listed, so longer bonds may be left out.", "The remaining notes are on the crystal's structure and ground state.", "The gap in r²SCAN is typically 20 to 30% too narrow, by our tests."], "caution": "Some of these results are doubtful; see the notes after them.", "structure": {"cell": {"a": 4.573}, "sites": [["Li", "8c", 0.25, 0.25, 0.25], ["O", "4a", 0, 0, 0]], "relaxed_in": "r²SCAN", "starting_structure": "a measured one from the Crystallography Open Database"}, "values": {"host_band_gap_eV": 6.66, "stable_charges": [3, 2, 1, 0, -1], "transition_levels": [{"charges": "+3/+2", "above_valence_band_eV": 0.89, "below_conduction_band_eV": 5.77}, {"charges": "+2/+1", "above_valence_band_eV": 3.5, "below_conduction_band_eV": 3.15}, {"charges": "+1/0", "above_valence_band_eV": 4.73, "below_conduction_band_eV": 1.92}, {"charges": "0/-1", "above_valence_band_eV": 5.86, "below_conduction_band_eV": 0.79}]}, "ground_state": {"method": "r²SCAN", "program": "our DFT code", "energy_above_hull_meV_per_atom": 0, "magnetic_order": "none"}, "notes_on_the_results": {"notes": ["Charges from +4 to −4 were calculated, in a supercell of 81 atoms whose images lie 9.7 Å apart. There, at one mean-value k-point, away from Γ, VASP relaxed 48 defect structures with PBEsol, and then, with r²SCAN, the best at each charge that the defect held. A relaxation stops, often at its first step in the second functional, once it is predicted to gain under 4 meV more in the first or 8 meV in the second, and that gain is counted. One that runs out of steps may have up to 50 meV left. The size correction (after Kumagai and Oba) uses a static permittivity of 7.0.", "As the Fermi level rises through the gap, the defect's charge goes from +3 to +2, then +1, then 0, then −1. (+3/+2) lies 0.89 eV above the valence-band top and 5.77 eV below the conduction-band bottom. (+2/+1) lies 3.50 eV above the valence-band top and 3.15 eV below the conduction-band bottom. (+1/0) lies 4.73 eV above the valence-band top and 1.92 eV below the conduction-band bottom. (0/−1) lies 5.86 eV above the valence-band top and 0.79 eV below the conduction-band bottom.", "Counting from the valence-band top, the study from r²SCAN's energies, in the same gap, has (+4/+3) at 0.08 eV; (+3/+2) at 1.15 eV; (+2/+1) at 3.56 eV; (+1/0) at 4.73 eV; (0/−1) at 5.76 eV.", "At a charge of +3, with one unpaired electron and 95% of the atoms' spin on one V, it has 4 O at 1.81 Å, where Li had 4 O at 1.98 Å and 6 Li at 2.29 Å. At a charge of +2, with two unpaired electrons and 94% of the atoms' spin on one V, it has 4 O at 1.91 Å and 6 Li at 2.48 Å, where Li had 4 O at 1.98 Å and 6 Li at 2.29 Å. At a charge of +1, with three unpaired electrons and 94% of the atoms' spin on one V, it has 4 O at 2.00 to 2.11 Å and 3 Li at 2.39 Å, where Li had 4 O at 1.98 Å and 6 Li at 2.29 Å. At a charge of 0, with four unpaired electrons and 90% of the atoms' spin on one V, it has 4 O at 1.96 to 2.30 Å and 4 Li at 2.34 to 2.45 Å, where Li had 4 O at 1.98 Å and 6 Li at 2.29 Å, and lies 0.3 Å off the site. At a charge of −1, with five unpaired electrons and 85% of the atoms' spin on one V, it has 4 O at 2.07 to 2.27 Å and 6 Li at 2.30 to 2.47 Å, where Li had 4 O at 1.98 Å and 6 Li at 2.29 Å.", "At a charge of +4, HSE06 leaves a force of 0.8 eV/Å, net of any in the perfect cell, on an atom of a localised state that misses being stable by 0.26 eV, so that state might gain up to some tenths of an eV by relaxing.", "HSE06 often makes so wide a gap too narrow, by a few tenths of an eV or, in the widest, by over 2 eV, so levels may lie further from one edge or both than is given, and one just inside the true gap may be missed."]}, "run_times": {"this_property": ["Our DFT code, r²SCAN single point (3 atoms, 7×7×7 k-mesh): 1 s on 4 vCPUs (AMD EPYC).", "Our DFT code, HSE06 single point with band energies (3 atoms, 6×6×6 k-mesh, bands at 1 k-point): 3 s on 16 vCPUs (Intel Xeon).", "Our DFT code, r²SCAN single point with band energies (3 atoms, 9×9×9 k-mesh, bands at 4 k-points): 1 s on 4 vCPUs (AMD EPYC).", "Our DFT code, r²SCAN DFPT Γ-point phonons, permittivity and Born charges with their ground state (3 atoms, 7×7×7 k-mesh): 3 s on 4 vCPUs (AMD EPYC).", "pydefect, finite-size charge corrections, 54 runs: 2 to 3 s each on 4 vCPUs, summing to 1.8 min.", "Its runs, timed or not, include those on the perfect crystal, and the semilocal search for the defect's structures."]}}